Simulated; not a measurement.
{"formula": "TaW5Mo6", "space_group": "Immm", "property": "orbital make-up of the electronic states", "method": {"name": "r²SCAN, with Löwdin's projections of the states", "program": "our DFT code", "known_error": "In our tests on 61 crystals, our DFT code and VASP agreed within 0.05 eV on a centre and 1 point on a share nine times in ten, but another choice of orbitals often changes a share by 10 to 60% of itself, and typically moves a centre by 0.1 eV, or by 0.3 for an early metal's d and 0.7 for a metal's p."}, "notes": ["Our DFT code projects the states on free atoms' orbitals, made orthogonal by Löwdin's method, and our own script averages over energy, so counts and shares are approximate.", "A shell's centre is the mean energy of the middle 80% of its filled states, over all its element's atoms, and its marks are the means around their 10% and 90% points. Its count includes its share of the bonds, so a formally empty shell has one too.", "Energies are from the Fermi level, and states are counted down to −17 eV. A shell may have gaps between its marks, so its centre is a mean and needn't be a level. Weight in a distant band can pull a mark far out, and the centre too.", "Densities of states are of both spins, and are converged to about 5%, except beside narrow peaks and in dips. Those at the Fermi level are averaged over about 0.1 eV, so beside a steep edge they take in its tail.", "The rest of the states lies in shells that aren't named, such as most elements' outer s, or in no orbital, as between the atoms. Most metals' empty p shells aren't projected on, so their neighbours' counts and shares take in part of that weight.", "These states are calculated without spin–orbit coupling, which would split Ta 5d and W 5d."], "structure": {"cell": {"a": 4.482, "b": 6.334, "c": 13.441}, "sites": [["Ta", "2a", 0, 0, 0], ["W", "2d", 0.5, 0, 0.5], ["W", "4i", 0, 0, 0.3334], ["W", "4j", 0.5, 0, 0.1672], ["Mo", "4h", 0, 0.2476, 0.5], ["Mo", "8l", 0, 0.2511, 0.1678]], "relaxed_in": "r²SCAN", "starting_structure": "a calculated one from the Alexandria database"}, "values": {"filled_shells": {"Ta 5d": {"electrons_per_atom": 3.9, "centre_eV": -2.72, "lower_mark_eV": -4.9, "upper_mark_eV": -1.0}, "W 5d": {"electrons_per_atom": 4.8, "centre_eV": -3.01, "lower_mark_eV": -5.0, "upper_mark_eV": -1.3}, "Mo 4d": {"electrons_per_atom": 5.3, "centre_eV": -2.91, "lower_mark_eV": -5.0, "upper_mark_eV": -1.1}}, "states_at_the_fermi_level_per_eV_per_atom": 0.43, "mean_states_per_eV_per_atom_in_ranges_from_the_fermi_level": {"−1.5 to 0 eV": 0.61, "−0.3 to 0 eV": 0.39, "0 to 0.3 eV": 0.48, "0 to 1.5 eV": 0.69}, "shares_at_the_fermi_level_percent": {"Mo 4d": 56, "W 5d": 26, "Ta 5d": 5, "the rest": 14}, "states_at_the_fermi_level_per_eV_per_atom_of_its_element": {"Ta 5d": 0.24, "W 5d": 0.27, "Mo 4d": 0.48}}, "ground_state": {"method": "r²SCAN", "program": "our DFT code", "energy_above_hull_meV_per_atom": 0, "magnetic_order": "none"}, "notes_on_the_results": {"notes": ["Within 1.5 eV of the Fermi level the density of states, per eV and atom and averaged over about 0.1 eV, is highest (1.34) at the lower end of that range. Within 1.5 eV of the Fermi level it is lowest (0.37) at +0.30 eV."]}, "run_times": {"this_property": ["Our DFT code, r²SCAN single point with density of states (12 atoms, 8×8×8 k-mesh, 16×16×16 k-mesh for the density of states): 71 s on 16 vCPUs (AMD EPYC)."]}}